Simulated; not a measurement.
{"stack_from_the_bottom_up": "W(110) | MoSi2(110)", "subject": "The electrical resistance and the adhesion of a clean, sharp join of two conductors, as at the floor of a via in a chip's wiring.", "series": ["Sharp joins with W(110) (what changes is the other conductor, and with it the match of the lattices)", "Sharp joins with MoSi2(110) (what changes is the other conductor, and with it the match of the lattices)"], "method": {"structure": "Plane-wave PAW r²SCAN in our DFT code, at 0 K, with a smooth cutoff centred on 450 eV and no spin–orbit coupling. The slab has 110 atoms and 71 Å², with vacuum beyond it and a dipole correction. Its crystals share one plane lattice, at which each bulk was relaxed along the normal. Each lead's outer planes keep that bulk's spacing, and the upper ones move as one block. The rest was relaxed with 12 k-points in the plane and 0.2 eV of Gaussian smearing, without spin.", "search": "The learned potentials PET-MAD-XS and PET-MAD proposed forms, in 360 relaxations and short anneals. Those varied each crystal's translation and twin, and the number of each lead's atoms at its face (by whole formula units), which come from or go to its bulk. 2 of 2 independent searches ended within 0.01 J/m² of PET-MAD's lowest. r²SCAN relaxed 2 forms, and the lowest that kept both leads' crystals whole is given. The faces, their terminations and orientation, and the repeat were chosen, and not searched. The interfaces were kept sharp, so mixing and reaction weren't tried.", "resistance": "Landauer transmission at zero bias between two semi-infinite perfect crystals, from plane-wave PAW DFT in our DFT code, in r²SCAN, PBEsol, LAK (the meta-GGA of Lebeda, Aschebrock and Kümmel) and PBEsol+SOC (with spin–orbit coupling), all on one structure. The junction's potential comes from a slab of 220 atoms, with about 15 Å or more of each crystal, k-points that span 38 Å or more, a Gaussian smearing of 0.1 eV and no search for lower electronic states. Each crystal's potential comes from a bulk run of its own. The plane waves fade out smoothly around 450 eV in r²SCAN, 330 eV in PBEsol, 570 eV in LAK and 330 eV in PBEsol+SOC. The conductance per area, G, is averaged over the electrons' energies at 300 K, with the atoms at rest, and is summed over 68 inequivalent k-points in r²SCAN, on a fixed mesh of 22×6. With G₁ and G₂ the perfect crystals' ballistic conductances, the specific resistance is 1/G − (1/G₁ + 1/G₂)/2, a formula that takes the arriving electrons' directions to be randomised. 1 fΩ m² is 10⁻¹⁵ Ω m².", "adhesion": "The work of adhesion parts two materials. A bare lead is left with a perfect, pure face, for which any atoms come from or go to its bulk. Each half keeps the stack's plane lattice, and was shaken and relaxed by r²SCAN, with no search for reconstructions. The energies are single points with 26 k-points and 0.15 eV of smearing, extrapolated to none, each with a search for lower electronic states, which tries other magnetic orders in r²SCAN only. PBEsol and RPBE use r²SCAN's structures, scaled evenly to their own mean volume of the two leads."}, "checks_and_errors": {"resistance": "This method missed its lab check. On sharp joins of 27 pairs of elemental metals, the main method differed from the resistances measured in cold, mostly sputtered multilayers by a factor of 1.8 on average, with 16 too high, and several off by over threefold. A magnet counted by a quarter of the sum of its two spins' resistances. Without the 4 pairs that mix most in those samples the mean factor was 1.6. Where two pairs' measurements differ by over 75%, it ordered them rightly 83% of the time. Through a layer of h-BN it was many orders of magnitude under the one measurement, whose transferred sheet may not have been in clean contact. We found no usable measurement for a conducting liner, a residue or a compound's join. As a second code, SIESTA with TBtrans repeated 88 of our smaller junctions in PBEsol, on the same structures and by the same formula. Of those, 53 had a liner or residue, and 81 were drawn at random. It gave no result on 2 more. It hadn't finished 2 more. Our DFT code's whole resistance differed from SIESTA's by a median 1.9%, and by at most 17%.", "adhesion": "Works of adhesion missed our lab check, on 12 similar pairs, nearly all with Cu. Clean cells at 0 K differed from the measurements, most of which were made hot, by 99% of their size on average (10 too high).", "our_tests_of_these_stacks": "In 12 stacks, longer leads with refined k-points moved the resistance by under 4%, but by 9% through graphene. In eight, denser k-points moved the work by under 1%. Relaxing 4 Å more of each lead moved the work by up to 3%, and the resistance by up to 4% in six joins and by 5, 9 and 21% through three crystalline films. In 12 joins drawn at random, a search of twice the effort from another seed found a form over 0.01 J/m² lower once, by 0.02 J/m². Another orientation can change both values far more. ", "limits": "A real join is often rough, mixed or contaminated. A small repeat has no widely spaced misfit dislocations, and fixes the crystals' orientation and strain."}, "layers_in_r²SCAN": {"lower W": {"crystal": "bcc", "surface_cells": 10, "principal_strains_in_the_plane_percent": [0.4, -0.5], "strain_along_the_normal_percent": 0.0}, "upper MoSi2": {"crystal": "C11b", "surface_cells": 4, "principal_strains_in_the_plane_percent": [0.6, -0.4], "strain_along_the_normal_percent": 0.0, "least_angle_between_its_closest_rows_and_those_of_the_crystal_below_deg": 4}, "atoms_added_to_the_lower_and_the_upper_lead's_perfect_face": [0, 0]}, "resistance": {"by_method": {"r²SCAN": {"specific_resistance_fOhm_m2": 12.0, "conductance_per_fOhm_m2": 0.05864, "perfect_crystal's_ballistic_conductance_per_fOhm_m2": {"lower W": 0.799, "upper MoSi2": 0.114}, "percent_of_channels_reflected": {"lower W": 92.7, "upper MoSi2": 48.5}, "percent_that_must_reflect_for_want_of_a_channel_at_the_same_wavevector_of_this_cell": {"lower W": 86.0, "upper MoSi2": 0.0}, "change_in_the_resistance_on_every_other_k_point_percent": 5.5}, "PBEsol": {"specific_resistance_fOhm_m2": 10.8, "conductance_per_fOhm_m2": 0.06437, "perfect_crystal's_ballistic_conductance_per_fOhm_m2": {"lower W": 0.877, "upper MoSi2": 0.12}, "percent_of_channels_reflected": {"lower W": 92.7, "upper MoSi2": 46.5}, "percent_that_must_reflect_for_want_of_a_channel_at_the_same_wavevector_of_this_cell": {"lower W": 86.0, "upper MoSi2": 0.0}, "change_in_the_resistance_on_every_other_k_point_percent": -2.2}, "LAK": {"specific_resistance_fOhm_m2": 14.0, "conductance_per_fOhm_m2": 0.05135, "perfect_crystal's_ballistic_conductance_per_fOhm_m2": {"lower W": 0.696, "upper MoSi2": 0.105}, "percent_of_channels_reflected": {"lower W": 92.6, "upper MoSi2": 51.2}, "percent_that_must_reflect_for_want_of_a_channel_at_the_same_wavevector_of_this_cell": {"lower W": 85.0, "upper MoSi2": 1.0}, "change_in_the_resistance_on_every_other_k_point_percent": 1.8}, "PBEsol+SOC": {"specific_resistance_fOhm_m2": 12.1, "conductance_per_fOhm_m2": 0.05906, "perfect_crystal's_ballistic_conductance_per_fOhm_m2": {"lower W": 0.756, "upper MoSi2": 0.12}, "percent_of_channels_reflected": {"lower W": 92.2, "upper MoSi2": 50.6}, "percent_that_must_reflect_for_want_of_a_channel_at_the_same_wavevector_of_this_cell": {"lower W": 84.0, "upper MoSi2": 0.0}, "change_in_the_resistance_on_every_other_k_point_percent": -3.0}}, "range_across_methods_as_percent_of_their_mean": 26.1, "what_it_adds_to_a_via_of_10_by_10_nm_in_r²SCAN_ohm": 120, "specific_resistance_if_the_join_scattered_every_electron_at_random_from_r²SCAN's_leads_fOhm_m2": 5.02}, "adhesion": {"lower W | upper MoSi2": {"work_of_adhesion_J_m2": {"r²SCAN": 4.51, "PBEsol": 4.78, "RPBE": 3.95}, "work_functions_of_the_parted_faces_in_r²SCAN_eV": {"lower half": 4.83, "upper half": 4.13}}}, "other_low_forms": [{"r²SCAN_energy_over_the_given_form_J_m2": 0.006, "r²SCAN_specific_resistance_fOhm_m2": 10.6, "doubts": ["Some of these results are doubtful; see the notes after them."], "notes_on_the_results": {"doubts": ["In r²SCAN: a crystal has few channels. "]}}], "with_copper_for_comparison": {"Cu(111) | W(110)": {"specific_resistance_fOhm_m2": {"r²SCAN": 3.02, "PBEsol": 2.52, "LAK": 4.1, "PBEsol+SOC": 2.96}, "work_of_adhesion_J_m2": {"r²SCAN": 3.84, "PBEsol": 4.06, "RPBE": 3.1}}, "Cu(111) | MoSi2(110)": {"specific_resistance_fOhm_m2": {"r²SCAN": 14.8, "PBEsol": 13.5, "LAK": 16.3}, "work_of_adhesion_J_m2": {"r²SCAN": 2.84, "PBEsol": 3.14, "RPBE": 2.22}}}, "bonds_and_charges_in_r²SCAN": {"lower W | upper MoSi2": {"spacing_of_the_two_first_layers_A": 2.31, "their_ranges_of_heights_A": [0.17, 0.19], "pairs_of_the_two_materials": {"W-Si": {"shortest_A": 2.6, "within_3.07_A": {"per_nm2": 28.2, "mean_A": 2.74}}, "W-Mo": {"shortest_A": 2.73, "within_3.48_A": {"per_nm2": 16.9, "mean_A": 2.94}}}, "atoms_at_the_interface": {"lower W": {"W": {"atoms": 10, "mean_bader_charge_e": 0.09}}, "upper MoSi2": {"Mo": {"atoms": 4, "mean_bader_charge_e": 0.12}, "Si": {"atoms": 8, "mean_bader_charge_e": -0.21}}}}, "the leads' deeper relaxed planes": {"lower W": {"W": {"atoms": 20, "mean_bader_charge_e": 0.01}}, "upper MoSi2": {"Mo": {"atoms": 8, "mean_bader_charge_e": 0.18}, "Si": {"atoms": 16, "mean_bader_charge_e": -0.08}}}, "net_bader_charge_e_per_nm2": {"lower W": 1.4, "upper MoSi2": -1.4}}, "notes": ["In r²SCAN, PBEsol, LAK and PBEsol+SOC: a crystal has few channels. "], "structure": {"about": "The relaxed slab. Its first 20 atoms and its next 24 are perfect crystal, which the lower and the upper lead continue.", "cell_A": [[4.4995, 0.0, 0.0], [-0.0213, 15.759, 0.0], [0.0, 0.0, 34.0]], "atoms_A": [["W", -0.013, 9.455, 8.742], ["W", 2.239, 7.88, 8.742], ["W", -0.009, 6.304, 8.742], ["W", 2.243, 4.728, 8.742], ["W", -0.004, 3.152, 8.742], ["W", 2.248, 1.576, 8.742], ["W", 0.0, 0.0, 8.742], ["W", 2.231, 14.183, 8.742], ["W", -0.017, 12.607, 8.742], ["W", 2.235, 11.031, 8.742], ["W", -0.011, 7.88, 6.5], ["W", 2.241, 6.304, 6.5], ["W", -0.006, 4.728, 6.5], ["W", 2.245, 3.152, 6.5], ["W", -0.002, 1.576, 6.5], ["W", 2.25, 0.0, 6.5], ["W", -0.019, 14.183, 6.5], ["W", 2.233, 12.607, 6.5], ["W", -0.015, 11.031, 6.5], ["W", 2.237, 9.455, 6.5], ["Mo", 2.23, 14.979, 24.574], ["Mo", -0.014, 11.04, 24.574], ["Mo", 2.241, 7.1, 24.574], ["Mo", -0.003, 3.16, 24.574], ["Si", 2.247, 12.362, 24.574], ["Si", 0.002, 8.422, 24.574], ["Si", 2.257, 4.482, 24.574], ["Si", 0.013, 0.543, 24.574], ["Si", 4.469, 13.657, 24.574], ["Si", 2.225, 9.718, 24.574], ["Si", 4.48, 5.778, 24.574], ["Si", 2.235, 1.838, 24.574], ["Mo", 1.124, 1.19, 26.838], ["Mo", 3.358, 13.01, 26.838], ["Mo", 1.113, 9.07, 26.838], ["Mo", 3.368, 5.13, 26.838], ["Si", 1.119, 14.332, 26.838], ["Si", 3.374, 10.392, 26.838], ["Si", 1.13, 6.452, 26.838], ["Si", 3.385, 2.513, 26.838], ["Si", 3.342, 15.627, 26.838], ["Si", 1.097, 11.687, 26.838], ["Si", 3.352, 7.748, 26.838], ["Si", 1.108, 3.808, 26.838], ["W", 4.394, 14.209, 15.417], ["W", 2.182, 12.616, 15.46], ["W", -0.014, 11.032, 15.546], ["W", 2.289, 9.445, 15.463], ["W", 0.077, 7.852, 15.422], ["W", 2.32, 6.317, 15.408], ["W", 0.027, 4.73, 15.457], ["W", 2.245, 3.152, 15.58], ["W", 4.463, 1.572, 15.46], ["W", 2.169, -0.014, 15.411], ["W", 4.451, 12.609, 13.227], ["W", 2.235, 11.031, 13.237], ["W", 0.019, 9.453, 13.229], ["W", 2.278, 7.884, 13.205], ["W", 0.027, 6.298, 13.204], ["W", 2.272, 4.723, 13.224], ["W", -0.005, 3.151, 13.243], ["W", 2.219, 1.58, 13.226], ["W", 4.464, 0.006, 13.204], ["W", 2.191, 14.178, 13.204], ["W", -0.015, 11.031, 10.99], ["W", 2.25, 9.458, 10.987], ["W", 0.01, 7.88, 10.985], ["W", 2.26, 6.302, 10.986], ["W", 0.005, 4.725, 10.986], ["W", 2.245, 3.152, 10.991], ["W", 4.486, 1.579, 10.986], ["W", 2.231, 0.002, 10.986], ["W", 4.46, 14.182, 10.985], ["W", 2.22, 12.604, 10.987], ["Mo", 1.024, 9.113, 17.857], ["Mo", 3.282, 5.142, 17.861], ["Mo", 1.211, 1.178, 17.864], ["Mo", 3.444, 12.968, 17.854], ["Si", 1.002, 6.444, 17.674], ["Si", 3.436, 2.466, 17.787], ["Si", 1.243, 14.307, 17.676], ["Si", 3.304, 10.408, 17.798], ["Si", 3.225, 7.776, 17.678], ["Si", 1.059, 3.852, 17.787], ["Si", 3.471, 15.635, 17.674], ["Si", 1.163, 11.672, 17.798], ["Mo", -0.015, 11.04, 20.073], ["Mo", 2.211, 7.104, 20.045], ["Mo", -0.003, 3.161, 20.053], ["Mo", 2.26, 14.975, 20.046], ["Si", 4.46, 8.414, 20.04], ["Si", 2.226, 4.484, 20.052], ["Si", 0.032, 0.535, 20.03], ["Si", 2.261, 12.365, 20.054], ["Si", 2.21, 9.715, 20.055], ["Si", 4.461, 5.786, 20.029], ["Si", 2.267, 1.837, 20.053], ["Si", 0.01, 13.666, 20.04], ["Mo", 3.368, 13.011, 22.327], ["Mo", 1.103, 9.068, 22.327], ["Mo", 3.362, 5.129, 22.32], ["Mo", 1.131, 1.191, 22.32], ["Si", 3.366, 10.389, 22.309], ["Si", 1.115, 6.454, 22.3], ["Si", 3.384, 2.508, 22.31], ["Si", 1.129, 14.33, 22.297], ["Si", 1.105, 11.691, 22.309], ["Si", 3.342, 7.749, 22.297], ["Si", 1.108, 3.812, 22.31], ["Si", 3.356, 15.626, 22.3]]}, "run_times": ["r²SCAN relaxation of a bulk crystal, in our DFT code (1 atoms): 5 s on 8 vCPUs (AMD EPYC).", "r²SCAN relaxation of a bulk crystal, in our DFT code (3 atoms): 11 s on 16 vCPUs (AMD EPYC).", "r²SCAN relaxation of the bulk crystals on their common plane lattice, in our DFT code (3 atoms): 46 s on 16 vCPUs (AMD EPYC).", "search for the stack's forms with the learned potentials PET-MAD-XS and PET-MAD, 2 runs (110 atoms): 502 to 522 s each on 16 vCPUs (AMD EPYC).", "r²SCAN relaxation of the stack, in our DFT code (110 atoms): 19 s on one H100.", "r²SCAN relaxation of the stack, in our DFT code (110 atoms): 21 s on one H200.", "r²SCAN single point, in our DFT code, 4 runs (50 to 110 atoms): 29 to 50 s each on one H200.", "r²SCAN relaxation of one of the parted halves, in our DFT code (50 atoms): 12 s on one H200.", "PBEsol relaxation of a bulk crystal, in our DFT code (1 atoms): 4 s on 8 vCPUs (AMD EPYC).", "PBEsol relaxation of a bulk crystal, in our DFT code (3 atoms): 13 s on 16 vCPUs (AMD EPYC).", "PBEsol single point, in our DFT code, 3 runs (50 to 110 atoms): 19 to 28 s each on one H200.", "RPBE relaxation of a bulk crystal, in our DFT code (1 atoms): 5 s on 8 vCPUs (AMD EPYC).", "RPBE relaxation of a bulk crystal, in our DFT code (3 atoms): 14 s on 16 vCPUs (AMD EPYC).", "RPBE single point, in our DFT code, 3 runs (50 to 110 atoms): 20 to 27 s each on one H200.", "r²SCAN relaxation of one of the parted halves, in our DFT code (60 atoms): 9 s on one H100.", "r²SCAN transmission in our DFT code, 3 runs (220 atoms): 89 to 792 s each on one H200.", "PBEsol transmission in our DFT code (220 atoms): 93 s on one H200.", "LAK transmission in our DFT code (220 atoms): 113 s on one H200.", "PBEsol+SOC transmission in our DFT code (220 atoms): 476 s on one H200."]}